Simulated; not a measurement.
{"formula": "NaSr3Be3(BO3)3F4", "space_group": "R3m", "property": "Raman spectrum", "method": {"name": "harmonic modes at Γ, from force constants, Born charges and Raman tensors by perturbation theory in r²SCAN, with Placzek's formula for a powder's areas at 532 nm and 300 K, off resonance", "program": "The DFT code, with our own scripts for the modes, their symmetries and their areas", "known_error": "In our tests on 40 insulators, half of 110 measured Raman lines were met within 1.4%, and nine in ten within 7%; the line of largest area was the one that is measured strongest in 8 of 10 crystals (whose spectra we took from memory), and no efficiency was set against a measured one."}, "notes": ["Strongest means of largest area. Widths aren't calculated, and a narrow line may stand taller.", "Only a few kinds of bond are examined in naming a mode's motion, so it may also stretch others.", "Stability away from Γ wasn't calculated.", "The remaining notes are on the crystal's structure and ground state.", "The gap in r²SCAN is typically 20 to 30% too narrow, by our tests."], "values": {"lines_allowed_by_symmetry": 36, "strongest_line_cm-1": 996, "strongest_line_percent_of_area": 18, "strongest_line_efficiency_1e-9_per_cm_per_sr": 6.8, "total_efficiency_1e-9_per_cm_per_sr": 38, "lines": [{"frequency_cm-1": 81, "symmetry": "E", "area_percent_of_strongest": 17, "kinetic_energy_and_motion": "Na 31%, O 26%, F 20%"}, {"frequency_cm-1": 110, "symmetry": "E", "area_percent_of_strongest": 14, "kinetic_energy_and_motion": "Sr 87%"}, {"frequency_cm-1": 133, "symmetry": "A1", "area_percent_of_strongest": 3, "kinetic_energy_and_motion": "Sr 70%, O 18%"}, {"frequency_cm-1": 136, "symmetry": "E", "area_percent_of_strongest": 57, "kinetic_energy_and_motion": "Sr 53%, O 36%"}, {"frequency_cm-1": 140, "symmetry": "E", "area_percent_of_strongest": 16, "kinetic_energy_and_motion": "Sr 40%, O 33%"}, {"frequency_cm-1": 155, "symmetry": "A1", "area_percent_of_strongest": 3, "kinetic_energy_and_motion": "Sr 67%, O 19%"}, {"frequency_cm-1": 191, "symmetry": "E", "area_percent_of_strongest": 15, "kinetic_energy_and_motion": "O 52%, Sr 27%"}, {"frequency_cm-1": 195, "symmetry": "A1", "area_percent_of_strongest": 21, "kinetic_energy_and_motion": "Na 41%, F 28%, O 19%"}, {"frequency_cm-1": 209, "symmetry": "E", "area_percent_of_strongest": 3, "kinetic_energy_and_motion": "O 54%, Sr 19%"}, {"frequency_cm-1": 235, "symmetry": "E", "area_percent_of_strongest": 41, "kinetic_energy_and_motion": "F 65%, O 19%"}, {"frequency_cm-1": 238, "symmetry": "A1", "area_percent_of_strongest": 12, "kinetic_energy_and_motion": "F 70%, O 16%"}, {"frequency_cm-1": 257, "symmetry": "E", "area_percent_of_strongest": 20, "kinetic_energy_and_motion": "F 76%"}, {"frequency_cm-1": 270, "symmetry": "E", "area_percent_of_strongest": 12, "kinetic_energy_and_motion": "O 59%, F 22%; turns BO₃ groups"}, {"frequency_cm-1": 285, "symmetry": "A1", "area_percent_of_strongest": 3, "kinetic_energy_and_motion": "F 71%, Na 21%"}, {"frequency_cm-1": 298, "symmetry": "E", "area_percent_of_strongest": 17, "kinetic_energy_and_motion": "F 88%"}, {"frequency_cm-1": 313, "symmetry": "A1", "area_percent_of_strongest": 3, "kinetic_energy_and_motion": "F 75%, Na 23%"}, {"frequency_cm-1": 321, "symmetry": "E", "area_percent_of_strongest": 2, "kinetic_energy_and_motion": "O 73%; shifts BO₃ groups"}, {"frequency_cm-1": 402, "symmetry": "E", "area_percent_of_strongest": 14, "kinetic_energy_and_motion": "O 65%, F 18%"}, {"frequency_cm-1": 409, "symmetry": "A1", "area_percent_of_strongest": 33, "kinetic_energy_and_motion": "O 49%, F 32%, B 15%; shifts BO₃ groups"}, {"frequency_cm-1": 467, "symmetry": "A1", "area_percent_of_strongest": 32, "kinetic_energy_and_motion": "O 91%; turns BO₃ groups"}, {"frequency_cm-1": 483, "symmetry": "E", "area_percent_of_strongest": 20, "kinetic_energy_and_motion": "F 46%, O 37%"}, {"frequency_cm-1": 553, "symmetry": "E", "area_percent_of_strongest": 7, "kinetic_energy_and_motion": "Be 68%, O 21%; stretches Be–F"}, {"frequency_cm-1": 556, "symmetry": "A1", "area_percent_of_strongest": 6, "kinetic_energy_and_motion": "O 62%, Be 33%; bends BO₃ groups"}, {"frequency_cm-1": 609, "symmetry": "E", "area_percent_of_strongest": 3, "kinetic_energy_and_motion": "O 80%; bends BO₃ groups"}, {"frequency_cm-1": 682, "symmetry": "E", "area_percent_of_strongest": 4, "kinetic_energy_and_motion": "O 66%, Be 25%; bends BO₃ groups"}, {"frequency_cm-1": 726, "symmetry": "A1", "area_percent_of_strongest": 15, "kinetic_energy_and_motion": "B 61%, Be 20%, O 19%; bends BO₃ groups"}, {"frequency_cm-1": 762, "symmetry": "E", "area_percent_of_strongest": 17, "kinetic_energy_and_motion": "B 55%, O 30%, Be 15%; bends BO₃ groups"}, {"frequency_cm-1": 778, "symmetry": "E", "area_percent_of_strongest": 6, "kinetic_energy_and_motion": "O 42%, Be 41%, B 17%"}, {"frequency_cm-1": 826, "symmetry": "A1", "area_percent_of_strongest": 24, "kinetic_energy_and_motion": "Be 54%, O 30%, B 16%"}, {"frequency_cm-1": 875, "symmetry": "A1", "area_percent_of_strongest": "<1", "kinetic_energy_and_motion": "Be 68%, O 28%; stretches Be–O"}, {"frequency_cm-1": 877, "symmetry": "E", "area_percent_of_strongest": 4, "kinetic_energy_and_motion": "Be 66%, O 32%; stretches Be–O"}, {"frequency_cm-1": 996, "symmetry": "A1", "area_percent_of_strongest": 100, "kinetic_energy_and_motion": "O 94%; stretches B–O symmetrically"}, {"frequency_cm-1": 1041, "symmetry": "E", "area_percent_of_strongest": 3, "kinetic_energy_and_motion": "O 71%, Be 28%; stretches B–O symmetrically"}, {"frequency_cm-1": 1273, "symmetry": "E", "area_percent_of_strongest": 1, "kinetic_energy_and_motion": "B 74%, O 24%; stretches B–O antisymmetrically"}, {"frequency_cm-1": 1281, "symmetry": "A1", "area_percent_of_strongest": 5, "kinetic_energy_and_motion": "B 72%, O 25%; stretches B–O antisymmetrically"}, {"frequency_cm-1": 1346, "symmetry": "E", "area_percent_of_strongest": 6, "kinetic_energy_and_motion": "B 69%, O 30%; stretches B–O antisymmetrically"}], "optical_modes_by_where_symmetry_allows_them": {"Raman and infrared": "14A1 + 22E", "neither Raman nor infrared": "8A2"}, "mean_electronic_permittivity": 2.49}, "structure": {"cell": {"a": 10.506, "c": 8.373}, "sites": [["Na", "3a", 0, 0, 0.0003], ["Sr", "9b", 0.1308, 0.8692, 0.6671], ["Be", "9b", 0.242, 0.758, 0.9687], ["B", "9b", 0.1556, 0.8444, 0.1921], ["O", "9b", 0.2297, 0.7703, 0.1554], ["O", "18c", 0.0059, 0.2413, 0.2095], ["F", "3a", 0, 0, 0.2788], ["F", "9b", 0.2397, 0.7603, 0.4977]], "relaxed_in": "r²SCAN", "starting_structure": "a measured one from the Crystallography Open Database"}, "ground_state": {"method": "r²SCAN", "program": "dft", "energy_above_hull_meV_per_atom": 44, "magnetic_order": "none"}, "notes_on_the_results": {"notes": ["In the vibration at 996 cm⁻¹, with the largest move of an atom taken as 0.1 Å, the first-order changes of length include +0.09 to +0.11 Å for B–O (1.37 to 1.38 Å long), −0.10 to −0.04 Å for Be–O (1.58 to 1.59 Å long), +0.05 Å for Be–F (1.67 Å long) and −0.05 to +0.03 Å for Sr–O (2.64 to 3.00 Å long, and changing most at 2.67).", "For the three strongest lines, the sites with at least 15% of the kinetic energy are: O2 (61%) and O1 (33%) in the A1 line at 996 cm⁻¹; Sr (53%) and O2 (30%) in the E line at 136 cm⁻¹; F2 (64%) in the E line at 235 cm⁻¹. An element's sites are numbered in the structure's order.", "Polar modes are given at their transverse frequencies, with only the Raman area that is scattered within about 15 cm⁻¹ of those. Their longitudinal and oblique waves scatter at other frequencies, up to 1384 cm⁻¹, and are left out of the lines, the total and the shares."]}, "run_times": {"this_property": ["r²SCAN DFPT Γ-point phonons, permittivity and Born charges with their ground state (23 atoms, 54 k-points, further k-points of its own for the field's response): 47 s on 16 vCPUs (AMD EPYC).", "r²SCAN DFPT Raman tensors and χ⁽²⁾ with their ground state (23 atoms, 3×3×3 k-mesh, further k-points of its own for the field's response): 39 s on 16 vCPUs (AMD EPYC).", "Together these used 23 vCPU-minutes."]}}